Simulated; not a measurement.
{"formula": "MgCu5Au7", "space_group": "Imm2", "property": "optical response and colour of a metal", "method": {"name": "r²SCAN", "program": "dft", "known_error": "In our tests on 21 metals, its reflectance near 633 nm missed the measured one by 4 percentage points in the median, but by 19 to 28 in copper, TiN and AuAl₂, and in an earlier test by 38 in VN."}, "notes": ["The spectrum is that of independent particles, without local fields or spin–orbit coupling. The free electrons' damping isn't calculated, but taken as 0.1 eV. The transitions between bands are smeared by 0.1 eV, and their lifetimes, which would smooth peaks and dips, are left out.", "A reflectance is a flat surface's at normal incidence, and the colour is that of its mirror reflection in daylight. They and ε are means over polarisations. The film is free-standing and has that mean ε, and the sunlight is AM1.5G. The sphere is far smaller than the wavelength, and a value for a range is a mean over photon energy.", "r²SCAN puts the filled d bands of Cu and Au too high, so any transitions from them begin too low, in a true metal by some tenths of an eV.", "The lowest plasmon is taken as the first energy at which ε₁ rises through zero with an ε₂ under 2, or under 5 if that zero is sharp."], "structure": {"cell": {"a": 5.168, "b": 8.826, "c": 8.989}, "sites": [["Mg", "2a", 0, 0, 0], ["Cu", "2b", 0, 0.5, 0.2623], ["Cu", "8e", 0.248, 0.2545, 0.2526], ["Au", "2a", 0, 0, 0.3474], ["Au", "2a", 0, 0, 0.6763], ["Au", "2b", 0, 0.5, 0.7384], ["Au", "4d", 0, 0.3115, 0.4965], ["Au", "4d", 0, 0.3299, 0.0075]], "relaxed_in": "r²SCAN", "starting_structure": "a calculated one from the Alexandria database"}, "values": {"unscreened_plasma_energy_of_free_electrons_eV": 6.36, "least_unscreened_plasma_energy_over_polarisations_eV": 6.23, "polarisation_of_plasmon_and_onset": "none, as they are those of the mean ε", "lowest_plasmon_eV": null, "interband_onset_eV": null, "reflectance_percent": {"450 nm": 56, "550 nm": 66, "633 nm": 74, "650 nm": 76}, "permittivity_at_633_nm": {"ε1": -13, "ε2": 9.1}, "interband_ε2": {"0.5 eV": 108, "0.75 eV": 59, "1 eV": 27, "1.25 eV": 15, "1.5 eV": 11, "2 eV": 8.5, "3 eV": 7.9, "5 eV": 4.7}, "plasmonic_quality_−ε1/ε2_at_633_nm": 1.4, "colour_CIELAB": {"L*": 85, "a*": 3, "b*": 9, "C*": 10}, "sunlight_absorbed_by_an_opaque_piece_percent": 23, "daylight_through_a_10_nm_film_percent": 38, "width_of_hyperbolic_range_eV": 0.0, "absorption_of_a_small_sphere_in_water_um2_per_um3": {"400 to 700 nm": 25, "700 to 1350 nm": 2.2}, "mean_interband_ε2_from_800_to_2500_nm": 38}, "ground_state": {"method": "r²SCAN", "program": "dft", "energy_above_hull_meV_per_atom": 54, "magnetic_order": "none"}, "notes_on_the_results": {"notes": ["The free electrons' plasma energy is 6.36 eV (6.2 along a, 6.2 along b and 6.6 along c). The mean ε₁ first rises through zero at 7.67 eV, but with an ε₂ of 2.8 that is too damped to count as a plasmon. With such a loss a zero counts only if its width is under a fifth of its energy, and this one's width is more than that energy. The mean ε has no plasmon up to 22 eV.", "The mean ε₂ of the transitions between bands is already over 1 at 0.3 eV, the lowest energy that is looked at, so no onset is given.", "At 633 nm, depending on the polarisation, it reflects 73% along a, 73% along b and 77% along c, a contrast of 4 points.", "The absorption of a small sphere of it in water has no strong, clear peak between 0.5 and 5 eV, but rises to 93 μm² per μm³ by 5 eV. The sphere's plasmon needs ε₁ near −3.5 and a small ε₂.", "From 6.12 eV to 6.92 eV, ε₁ is negative for one polarisation and positive for another. But to count as hyperbolic it has to be larger in size than ε₂ in both, and no such range is 0.05 eV wide. Within that stretch it comes nearest at 6.76 eV, where ε is 0.10 + 3.1i along a, −0.08 + 3.6i along b and −0.24 + 3.8i along c."]}, "run_times": {"this_property": ["r²SCAN single point with independent-particle optics (13 atoms, 320 k-points, 80-point k-mesh for the optics, 183 bands, k·p interpolation between the k-points): 3.9 min on 4 vCPUs (Intel Xeon)."]}}